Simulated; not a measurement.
{"formula": "Pd13Se2", "space_group": "P-1", "property": "plasma frequency and Fermi velocity", "method": {"name": "r²SCAN", "program": "The DFT code and BoltzTraP2 26.3.1", "known_error": "In our tests on 28 metals, its plasma frequencies missed the measured ones by 13% in the median and were mostly too high, most of all in the magnets Fe and FeSn, at 1.7 and 2.6 times the measured."}, "notes": ["The sums over the Fermi surface are at 300 K, without spin–orbit coupling. The plasma frequency is Drude's, unscreened. All electrons are taken to have one mean free path λ, which isn't calculated. Correlations that make electrons heavier are left out."], "caution": "Some of these results are doubtful; see the notes after them.", "structure": {"cell": {"a": 4.947, "b": 6.478, "c": 7.861, "alpha": 69.96, "beta": 79.37, "gamma": 81.99}, "sites": [["Pd", "1a", 0, 0, 0], ["Pd", "2i", 0.0363, 0.4227, 0.7149], ["Pd", "2i", 0.2357, 0.1925, 0.1985], ["Pd", "2i", 0.2512, 0.5955, 0.9392], ["Pd", "2i", 0.2732, 0.0014, 0.6627], ["Pd", "2i", 0.4552, 0.3752, 0.4007], ["Pd", "2i", 0.4836, 0.7934, 0.1352], ["Se", "2i", 0.1855, 0.8016, 0.4124]], "relaxed_in": "r²SCAN", "starting_structure": "a calculated one from the Alexandria database"}, "values": {"plasma_frequency_eV": 2.78, "rms_fermi_velocity_1e5_m_per_s": 2.39, "resistivity_times_mean_free_path_1e-16_ohm_m2": 16.8, "lowest_plasma_frequency_eV": 2.49, "highest_plasma_frequency_eV": 3.0, "resistivity_times_mean_free_path_along_best_axis_1e-16_ohm_m2": 15.6, "resistivity_times_mean_free_path_along_worst_axis_1e-16_ohm_m2": 19.5}, "ground_state": {"method": "r²SCAN", "program": "dft", "energy_above_hull_meV_per_atom": 39, "magnetic_order": "none"}, "notes_on_the_results": {"notes": ["The plasma frequency is 3.00 eV at 22° from [101], 2.84 at 13° from b and 2.49 at 17° from [10−1], with a root mean square of 2.78. On their own k-mesh, these sums have 0.80 states per eV and atom at the Fermi level.", "The resistivity times λ is 15.6 × 10⁻¹⁶ Ω m² at 23° from [1−11], 15.9 at 11° from b and 19.5 at 16° from [10−1], with a harmonic mean of 16.8.", "A check of the slopes at some points suggests that the interpolation makes the plasma frequency about 4% too low."]}, "run_times": {"this_property": ["r²SCAN single point with band energies, 32 runs (15 atoms, 216 k-points): from 29 s (bands at 169 k-points) to 76 s (bands at 623 k-points) on 16 vCPUs (AMD EPYC), summing to 29 min.", "BoltzTraP2, band interpolation and Boltzmann transport, 3 runs (15 atoms, 11 bands): from 4 s (169 irreducible k-points) to 8 s (1,322 irreducible k-points) on 4 vCPUs (Intel Xeon), summing to 16 s.", "BoltzTraP2, band interpolation and Boltzmann transport, 2 runs (15 atoms, 11 bands): 51 s (3,771 irreducible k-points) and 4.6 min (10,584 irreducible k-points) on 32 vCPUs (AMD EPYC).", "Together these used 11 vCPU-hours."]}}